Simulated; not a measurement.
{"series": "CH2N(CH2)CH2CH2N*, on the clean faces of conductors", "what_changes": "the face", "about": "These values are gathered from the members' own records, and the series may have further members that aren't given here. A pair of members is compared in the methods that have both. The methods disagree on it if two put it in opposite orders, each by more than any stated margin, and it's otherwise too close to tell if one is within that margin. Signs are counted likewise. A percentage is null where the mean size is within the margin. Agreement between methods doesn't show that they're right.", "quantities": [{"quantity": "the energy of 4 CH4(g) + 2 NH3(g) → CH2N(CH2)CH2CH2N* + 7 H2(g), in eV", "methods_and_checks": ["Plane-wave PAW DFT. rev-vdW-DF2 made the structures and vibrations, from starts that learned potentials proposed, and r²SCAN+rVV10, optB88-vdW and RPBE are single points on those structures. optB88-vdW is close kin to rev-vdW-DF2, so their agreement shows little, and RPBE has no dispersion, so it binds large fragments too weakly. A star marks what is adsorbed. Each fragment is alone in its cell on a clean face, where a film that grows is crowded and rough. Energies are electronic, with no zero-point energy unless they say so. Against 9 binding energies of H, O and small molecules on Ru, Rh and Ir, derived from measurements, the mean absolute error was 0.33 eV (29% of the mean size) in rev-vdW-DF2, 0.49 (43%) in r²SCAN+rVV10, 0.33 (29%) in optB88-vdW and 0.29 (25%) in RPBE. In rev-vdW-DF2, all of them were too strong. RPBE's error is mostly that of NH₃ and two alkanes, which it binds too weakly or not at all. In rev-vdW-DF2, 7 differences between them of over 0.2 eV (0.61 on average) were 25% off, and 100% had the right sign. So rev-vdW-DF2 missed our pass mark (0.2 eV and 25%, with differences under 50% off and 85% right in sign). Trends between faces are barely tested. No measured case had a halogen, a precursor or a large ligand, or was on Mo or a compound."], "members": [{"member": "CoSi₂(110)", "rev-vdW-DF2": 3.28, "r²SCAN+rVV10": 3.62, "optB88-vdW": 3.2, "RPBE": 5.63}, {"member": "Ni₂Al₃(10-11)", "rev-vdW-DF2": 1.88, "r²SCAN+rVV10": 2.29, "optB88-vdW": 1.65, "RPBE": 4.11}], "agreement": {"margin": 0.05, "all methods but RPBE": {"on_each_member's_sign": {"agree": 2, "disagree": 0}, "on_each_pair's_order": {"agree": 1, "disagree": 0}}, "all methods": {"on_each_member's_sign": {"agree": 2, "disagree": 0}, "on_each_pair's_order": {"agree": 1, "disagree": 0}}, "r²SCAN+rVV10 against rev-vdW-DF2": {"on_each_member's_sign": {"agree": 2, "disagree": 0}, "on_each_pair's_order": {"agree": 1, "disagree": 0}, "mean_difference": 0.375, "mean_absolute_difference_as_percent_of_the_mean_size": 14.5, "mean_absolute_difference_in_changes_between_members_as_percent_of_their_mean_size": 5.0}, "optB88-vdW against rev-vdW-DF2": {"on_each_member's_sign": {"agree": 2, "disagree": 0}, "on_each_pair's_order": {"agree": 1, "disagree": 0}, "mean_difference": -0.155, "mean_absolute_difference_as_percent_of_the_mean_size": 6.0, "mean_absolute_difference_in_changes_between_members_as_percent_of_their_mean_size": 10.7}, "RPBE against rev-vdW-DF2": {"on_each_member's_sign": {"agree": 2, "disagree": 0}, "on_each_pair's_order": {"agree": 1, "disagree": 0}, "mean_difference": 2.29, "mean_absolute_difference_as_percent_of_the_mean_size": 88.8, "mean_absolute_difference_in_changes_between_members_as_percent_of_their_mean_size": 8.6}}}]}